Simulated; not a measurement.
{"formula": "Tl3NpF8", "space_group": "Pm-3m", "property": "refractive index and optical absorption", "method": {"name": "r²SCAN by independent particles, moved to HSE06's gap, without excitons, local fields, phonons or spin–orbit coupling", "program": "dft", "known_error": "We have no test on magnets, and in our tests on 54 other crystals with direct gaps over 1.2 eV, it missed the refractive index measured below the gap by 3% on average."}, "notes": ["Spin–orbit coupling, which is left out, splits a partly filled f shell, and may change the gap and this spectrum markedly.", "The onsets share the error of HSE06's gap. We have no test on such magnets, and in our tests on four magnetic dioxides of actinides HSE06 missed the measured gap by 0.3 eV on average.", "The remaining notes are on the crystal's structure and ground state.", "A partly filled 5f shell has several states in r²SCAN, and a calculation can end in one that is up to 0.1 eV per atom above the lowest, with another gap and another ranking of the magnetic orders.", "The ground state's moments on neptunium are the spins alone, without the orbital moments that spin–orbit coupling brings. The real moments on neptunium, and their order, may be quite different, or they may vanish.", "r²SCAN puts the filled 5f levels of neptunium too high and the empty ones too low, so the real gap may be much wider than r²SCAN's, as it was by 1.5 to 2 eV in our tests of three dioxides.", "r²SCAN can choose the wrong magnetic order, or give one to a crystal that really has none."], "caution": "Some of these results are doubtful; see the notes after them.", "values": {"refractive_index_at_long_wavelengths": 1.85, "electronic_permittivity": 3.44, "refractive_index_at_589_nm": 1.99, "abbe_number": null, "onset_of_direct_absorption_at_1_per_μm_eV": 2.24, "onset_above_band_gap_eV": 0.09, "onset_of_direct_absorption_at_10_per_μm_eV": 2.75, "direct_absorption_at_589_nm_per_μm": 0, "efficiency_of_an_ideal_solar_cell_0.5_μm_thick_by_direct_absorption_percent": 13.5}, "structure": {"cell": {"a": 6.095}, "sites": [["Tl", "3c", 0, 0.5, 0.5], ["Np", "1a", 0, 0, 0], ["F", "8g", 0.2081, 0.2081, 0.2081]], "relaxed_in": "r²SCAN", "starting_structure": "a calculated one from the Alexandria database"}, "ground_state": {"method": "r²SCAN", "program": "dft", "energy_above_hull_meV_per_atom": 45, "magnetic_order": "antiferromagnetic", "kind_of_order_is_decided_in_this_method": false}, "notes_on_the_results": {"notes": ["Every transition is moved up by 1.51 eV, which makes the least direct gap 2.20 eV, as in HSE06. The band gap in HSE06 is 2.14 eV, and without phonons nothing is absorbed between the two.", "The transition across r²SCAN's least direct gap is forbidden or nearly so: its Kane energy 2|p|²/m is under 0.01 eV. No transition at that point up to 3.0 eV higher has a mean Kane energy of 1 eV.", "Some polarisation reaches 1 per μm at 2.23 eV, and at 2.35 eV all of them do, a spread of 0.12 eV. In between, the strongest absorption falls back to 1.6 per μm, at 2.35 eV.", "Up to 9 eV, the mean ε₂, smoothed by 0.1 eV, has 5 peaks, of which the lowest in energy and the most prominent are 1.6 at 3.2 eV, 1.5 at 4.5 eV, 2.2 at 7.2 eV and 4.9 at 8.1 eV.", "The mean index rises by 0.1303 from 656 to 486 nm, for an Abbe number of 7.6, which doesn't count, since the crystal absorbs at or near those wavelengths.", "Sunlight (AM1.5G) offers 11.6 mA/cm² above the band gap of 2.14 eV, of which a film 500 nm thick on a mirror, with no reflection at its front, absorbs 8.0 by direct transitions. With only the radiative loss of a perfect absorber with that gap, a film's efficiency would be 13.5%. That is as uncertain as the absorption near the edge.", "The shift exceeds the gap that it corrects, so the strength of the absorption near the edge is uncertain. Where that absorption is strong, the index is uncertain too, even at long wavelengths. In a magnet one shift for all transitions is crude, and those within an ion's own shell, which colour many such crystals, are missing. Its magnetic order, with its orbitals, has less symmetry than the given structure, and so adds to any difference between polarisations. Domains, or warmth, would average that part out. With Tl and Np, spin–orbit coupling could lower the edge by anything from almost nothing to about 1.2 eV, and no value from this spectrum is corrected for that. If p, d or f levels of Tl and Np form a band edge, spin–orbit coupling mixes them, which can brighten a weak or forbidden transition, though not one that parity forbids, and can shrink the spread between polarisations. r²SCAN misplaces the f levels of Np, so the transitions from or to them are unreliable.", "The order of its spins splits polarisations that the given structure makes alike, so the spread of the onsets is unsure, and the birefringence may owe something to that order.", "The remaining notes are on the crystal's structure and ground state.", "The magnetic order is undecided, since the lowest states are too close to rank with confidence.", "A distortion to a lower symmetry strains the crystal by up to 0.8%, which is averaged out in the structure that is given."]}, "run_times": {"this_property": ["HSE06 single point with band energies, 2 runs (24 atoms, 16 k-points, bands at 2 k-points, spin-polarised): 3.9 to 4.5 min each on 16 vCPUs (Intel Xeon).", "PBEsol+U single point, 2 runs (24 atoms, 2×2×2 k-mesh, spin-polarised): 14 to 19 s each on 4 vCPUs (Intel Xeon).", "PBEsol+U search for the lowest filling of the orbitals (24 atoms, 2×2×2 k-mesh, spin-polarised, light settings): 83 s on 4 vCPUs (Intel Xeon).", "r²SCAN single point with independent-particle optics, 2 runs (24 atoms, 5×5×5 k-mesh, spin-polarised): 47 s (1 k-point for the optics, 57 empty bands) and 11 min (113 empty bands, k·p interpolation between the k-points) on 16 vCPUs (Intel Xeon).", "Together these used 5.6 vCPU-hours."]}}